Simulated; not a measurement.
{"formula": "C12H14MnN4O14", "space_group": "P-1", "property": "Bader charges", "method": {"name": "r²SCAN+U+rVV10 (U = 1.7 eV on Mn), with Bader's analysis of the density", "program": "our DFT code", "known_error": "In our tests on over 100 crystals, our DFT code's and VASP's mean charges of an element differed by 0.01 e in the median, and by about 0.3 e at most, in perchlorates, where our DFT code's match a calculation with all the electrons."}, "notes": ["Sites are numbered by element in the order of the structure's list, and are given only where an element's atoms differ by 0.05 e or more.", "A Bader charge is not an oxidation state: in a salt it's usually smaller, and in an alloy it also counts how the atoms share the space.", "Our own script averages the atoms' charges, and gives any maximum of the density on a bond between two like atoms of a non-metal or metalloid to those atoms.", "The remaining notes are on the crystal's structure and ground state.", "In our tests on oxides, the gap in r²SCAN with a U missed measured ones by 0.5 eV on average, and was about as often too wide as too narrow.", "r²SCAN+U+rVV10 can choose the wrong magnetic order, or give one to a crystal that really has none."], "caution": "The crystal's structure or ground state is in some doubt; see the notes after the results.", "values": {"mean_charges_e": {"Mn": 1.66, "C": 0.52, "O": -0.95, "N": -0.16, "H": 0.43}, "charges_of_unlike_sites_e": {"C1": 1.81, "C2": 0.42, "C3": 0.06, "C4": 0.06, "C5": 0.44, "C6": 0.29, "O1": -1.28, "O2": -1.27, "O3": -1.27, "O4": -1.24, "O5": -0.63, "O6": -0.47, "O7": -0.5, "N1": -0.65, "N2": 0.34, "H1": 0.65, "H2": 0.63, "H3": 0.63, "H4": 0.6, "H5": 0.17, "H6": 0.16, "H7": 0.2}, "mean_basin_volumes_Å3": {"Mn": 9.8, "C": 8.3, "O": 16.3, "N": 8.1, "H": 3.3}}, "structure": {"cell": {"a": 7.305, "b": 7.746, "c": 8.346, "alpha": 63.85, "beta": 80.07, "gamma": 88.87}, "sites": [["Mn", "1a", 0, 0, 0], ["C", "2i", 0.1123, 0.3106, 0.099], ["C", "2i", 0.2795, 0.3616, 0.9478], ["C", "2i", 0.3596, 0.5474, 0.8618], ["C", "2i", 0.4147, 0.5406, 0.3322], ["C", "2i", 0.5055, 0.2753, 0.7576], ["C", "2i", 0.4887, 0.4047, 0.2776], ["O", "2i", -0.0023, 0.266, 0.7514], ["O", "2i", 0.0046, 0.8234, 0.8668], ["O", "2i", 0.101, 0.4135, 0.1811], ["O", "2i", 0.1525, 0.7685, 0.5054], ["O", "2i", 0.29, 0.0497, 0.9742], ["O", "2i", 0.2903, 0.1599, 0.5052], ["O", "2i", 0.4382, 0.1132, 0.2803], ["N", "2i", 0.3553, 0.2273, 0.8943], ["N", "2i", 0.4007, 0.2129, 0.3614], ["H", "2i", 0.0563, 0.7503, 0.3428], ["H", "2i", 0.0596, 0.6287, 0.2299], ["H", "2i", 0.0651, 0.7077, 0.6218], ["H", "2i", 0.186, 0.8951, 0.4919], ["H", "2i", 0.3, 0.6534, 0.9035], ["H", "2i", 0.2955, 0.5054, 0.4404], ["H", "2i", 0.4457, 0.8424, 0.2706]], "relaxed_in": "r²SCAN+U+rVV10 (U = 1.7 eV on Mn)", "starting_structure": "a measured one from the Crystallography Open Database"}, "ground_state": {"method": "r²SCAN+U+rVV10", "program": "our DFT code", "energy_above_hull_meV_per_atom": 381, "magnetic_order": "ferromagnetic", "kind_of_order_is_decided_in_this_method": false}, "notes_on_the_results": {"notes": ["The remaining notes are on the crystal's structure and ground state.", "Its volume ends 7% smaller than in the measured structure from which it began. The calculation leaves out thermal and zero-point expansion.", "The magnetic order is undecided, since the lowest states are too close to rank with confidence. The spins lie 7.3 Å or more apart and hardly couple, so they would be paramagnetic at all but the lowest temperatures."]}, "run_times": {"this_property": ["Our DFT code, r²SCAN+U+rVV10 single point with Bader charges (45 atoms, 120 k-points, spin-polarised): 95 s on 16 vCPUs (AMD EPYC)."]}}